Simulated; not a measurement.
{"material": "amorphous Si₂₈Se₇₂", "family": "selector and phase-change alloys", "design": {"base": "Se", "second": "Si", "second_percent": 28, "third": null, "third_percent": 0, "fourth": null, "fourth_percent": 0}, "nominal_atomic_percent": {"Se": 72.0, "Si": 28.0}, "method": "A learned potential (a NEP) cooled 6 melts of about 100 atoms (starting temperature 1200 K) at 0.7 K/ps, under 0.3 GPa, and another, PET-MAD, annealed them. r²SCAN+rVV10 then relaxed each glass's atoms and volume at 0 K. The melts were cooled under a load, which was chosen to bring six trial glasses near their measured densities. So fast a quench leaves more disorder than a real glass has, and the composition may really crystallise or unmix. VASP then calculated the cells in r²SCAN+rVV10 at one k-point, without spin. A cell counts as relaxed if no force is over 0.15 eV/Å. A learned potential proposes how the ions follow a strain or a field, and directions in which it slides are pinned. That can leave one cell's modulus a fifth too high. The moduli are Voigt's averages, an upper bound. Neighbours are counted within 0.4 Å of the sum of their covalent radii but not across four-membered rings, and their means are over the atoms. The mean bond length averages each kind of bond's median. The formation energy is from the elements' crystals and molecules, whose runs had their own cutoff and k-meshes, with no correction. The electrons' responses are plain r²SCAN's. The spectrum is of independent electrons on a finer mesh, with the empty bands raised by HSE06's shift. Tauc's line is fitted where α is 100,000 to 400,000 per cm. The index is at 1550 nm, from that spectrum alone. The index leaves out the defects' absorption, below the Tauc gap or under 0.25 eV in r²SCAN. A nearly gapless cell's index can be a fifth from the others'.", "check_against_measurements": {"summary": "Against measurements on chalcogenide films and glasses, this method's mean error, and its root-mean-square error in a change, were: density 3% low and 4% (32 cases, and 1 with no value); Young's modulus 14% low and 20% (32 cases); index 7% high and 11% (18 cases); dielectric constant κ 4% high and 24% (8 cases, and 2 with no value); Tauc gap 22% low and 29% (27 cases). Over amorphous materials of all sorts, they were 1% high and 2% for 50 bond lengths, and 1% high and 13% for 53 coordination numbers. Between like materials the Tauc gap did no better than predicting no change. There were too few cases to judge dielectric constant κ. No formation energy or thermal conductivity was compared.", "properties": {"density": {"bar": "met", "least_change_taken_as_resolved": "10%"}, "Young's modulus": {"bar": "missed, with an error in a change of 20%, against a bar of 13% and 44% for predicting no change", "least_change_taken_as_resolved": "22%"}, "refractive index": {"bar": "missed, with an error in a change of 11%, against a bar of 3.5% and 22% for predicting no change", "least_change_taken_as_resolved": "13%"}, "mean bond length": {"bar": "missed, with an error in a change of 2.7% among films, against a bar of 2% and 22% for predicting no change", "least_change_taken_as_resolved": "4%"}, "mean coordination number": {"bar": "missed, with an error in a change of 13% (15% among films), against a bar of 10% and 69% for predicting no change", "least_change_taken_as_resolved": "17%"}}, "failed": {"Tauc gap, between like materials": "an error in a change of 29%, against a bar of 9% and 24% for predicting no change"}}, "remarks": ["Tauc's line is fitted to the cells' mean r²SCAN spectrum of independent electrons, raised by that much, where α is 100,000 to 400,000 cm⁻¹."], "density_g_per_cm3": {"mean": 3.472, "standard_error": 0.042, "cells": 6}, "youngs_modulus_gpa": {"mean": 12.759, "standard_error": 0.877, "cells": 6}, "refractive_index": {"mean": 2.157, "standard_error": 0.009, "cells": 4}, "static_dielectric_constant": {"mean": 6.069, "standard_error": 0.133, "cells": 4}, "tauc_gap_ev": {"mean": 2.284, "standard_error": 0.056, "cells": 4}, "mean_coordination": {"mean": 2.563, "standard_error": 0.003, "cells": 6}, "mean_bond_length_angstrom": {"mean": 2.3, "standard_error": 0.001, "cells": 6}, "formation_energy_ev_per_atom": {"mean": -0.334, "standard_error": 0.002, "cells": 6}, "reuss_lower_bound_on_youngs_modulus_gpa": 10.028, "neighbours": {"Se": {"Se": {"number": 0.454, "median_distance_angstrom": 2.377}, "Si": {"number": 1.551, "median_distance_angstrom": 2.289}}, "Si": {"Se": {"number": 3.988, "median_distance_angstrom": 2.289}}}, "spectrum": {"note": "Near and below the gap it includes the defect states that so fast a quench leaves.", "photon_energy_ev": [1.3, 1.8, 2.3, 2.8, 3.3, 3.8, 4.3, 4.8, 5.3], "epsilon_2": [0.007, 0.091, 0.152, 0.635, 1.572, 2.625, 3.717, 4.255, 4.988]}, "notes_on_the_results": {"remarks": ["HSE06's highest filled and lowest empty levels at Γ, which may be a defect's, lie 0.75, 2.52, 2.32, 2.28 eV apart in the cells. It puts the six levels on each side of the gap 0.68 eV further apart, on average, than r²SCAN does.", "The cells' own indices are 2.176, 2.153, 2.163, 2.135, and those cells' mean density is 3.465 g/cm³."]}, "run_times": ["melt and quench on a learned NEP in LAMMPS, and an anneal on PET-MAD-S 1.6, 6 runs (100 atoms): 852 to 1,388 s each on 4 vCPUs (AMD EPYC).", "r²SCAN+rVV10 relaxation in VASP, 6 runs (100 atoms): 338 to 1,317 s each on 16 vCPUs (AMD EPYC, Intel Xeon).", "r²SCAN response to a field in VASP, 4 runs (100 atoms): 1,826 to 3,487 s each on 16 vCPUs (AMD EPYC).", "r²SCAN+rVV10 force constants in VASP, 4 runs (100 atoms): 568 to 678 s each on 16 vCPUs (AMD EPYC).", "r²SCAN+rVV10 elastic constants in VASP, 6 runs (100 atoms): 761 to 1,669 s each on 16 vCPUs (AMD EPYC).", "HSE06 levels in VASP, 4 runs (100 atoms): 177 to 653 s each on 16 vCPUs (AMD EPYC).", "r²SCAN optical spectrum in VASP, 4 runs (100 atoms): 422 to 841 s each on 16 vCPUs (AMD EPYC, Intel Xeon)."]}